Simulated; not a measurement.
{"step": "Rh(C2H4)2(Cp)* → Rh(cyclo[CCHCHCHCH])(C2H4)2* + H*", "covered_by": "(Cp)*, 2 in the cell, or 1.3 a nm²", "abbreviations": {"Cp": "cyclopentadienyl, C5H5"}, "face": "Rh(111)", "about": "Part of a network of reactions for the thermal atomic layer deposition of Rh on itself. The slab was cut from the crystal at rev-vdW-DF2's lattice (a = 3.811 Å), and is 6.6 Å thick, with its lowest 50% of atoms held. In rev-vdW-DF2's tests of this slab with Cl, CO and an adatom, a finer k-mesh than the energies' moved an energy of adsorption by up to 0.01 eV (0.6%), a wider cell (where the site was the same) by 0.04 eV (2.1%), and more held layers by 0.06 eV (3.0%), where the percentages are of those energies' mean size. The clean slab has no moment in rev-vdW-DF2, but r²SCAN+rVV10 has a magnetic state that is 3 meV an atom lower, which isn't used.", "method": "Plane-wave PAW DFT in our DFT code. rev-vdW-DF2 made the structures and vibrations, from starts that learned potentials proposed, and r²SCAN+rVV10, optB88-vdW and RPBE are single points on those structures. optB88-vdW is close kin to rev-vdW-DF2, so their agreement shows little. RPBE has no dispersion, so it binds large fragments too weakly, to the slab and to each other. A star marks what is adsorbed. Energies are electronic, with no zero-point energy unless they say so. PET-MAD ran with D3 dispersion. The slab is Rh100, with its lowest 50 atoms held, in a cell of 1.57 nm² by 27.5 Å, with a dipole correction. Its k-mesh is 2×2 shifted for structures and 3×3 for energies, which are extrapolated from a Gaussian smearing of 0.2 eV. Each energy had a search for lower electronic states. rev-vdW-DF2's also tested for a magnet, and the other methods have spin only where it found one. In a bond or a structure the slab's atoms are marked (s) and the layer's (l), and z is from the slab's highest atom under the layer alone. Atoms count as bonded within 1.22 times the sum of their covalent radii plus 0.1 Å, and hollows of different stacking aren't told apart. Wavenumbers are with the slab held still, so by the reduced mass the stretch of a bond to one of its atoms is too low, by up to about half where that atom is much the lighter. The layer is held still too, so the stretch of a heavy atom's bond to one of its light atoms can be several times too low. The layer's copies are spectators, and whatever the equation names is added to them. Every structure has that same count, which stay whole on the slab but are arranged anew, and its energy is taken against the layer alone, as its own search arranged it, which needn't be the lowest way. What is added can squeeze the spectators into the rest of a small cell, which can cost more than on a wide face at this coverage. Only a metal atom that is added, bare or in a complex, may bond to spectators, and not if one of its ligands is their like. Any other bond to one counts as another species, and so as another step. Whether such a layer would form, or last at a process's temperature, isn't tested here. Each reactant and product is at its lowest found, in a cell of its own with the whole layer. But Rh(C2H4)2(Cp)* was sought by landing the free molecule, so a lower form may lie behind a barrier. A path may pass through such a form, and the values still count from the given one.", "the_layer_alone_in_rev-vdW-DF2": {"copies_by_their_bonds": {"C to 1 Rh (×5)": 2}}, "search": "The learned potential PET-MAD began 18 scans and 40 guesses with the bonds half made, tried tops in 112 further arrangements of the spectators, and refined the lowest. DFT tried 3 of its lowest paths, and a lower one may exist. Moves between sites, of the spectators too, are taken to be faster than the step.", "known_errors": ["Against 15 barriers of small molecules on Ru, Rh, Ir and NiAl, derived from measurements (three are those of functionals that match molecular beams, one of them RPBE), the mean absolute error was 0.41 eV (46% of the mean size) in rev-vdW-DF2, 0.50 (55%) in r²SCAN+rVV10, 0.35 (39%) in optB88-vdW and 0.16 (18%) in RPBE. On average rev-vdW-DF2 put the 7 from the gas 0.56 eV (77%) too low, the 5 splittings on the surface 0.29 eV (31%) too low and the 3 recombinations 0.28 eV (22%) too high. In rev-vdW-DF2, 29 differences between them of over 0.2 eV (0.87 on average) were 58% off, and 86% had the right sign. So rev-vdW-DF2 missed our pass mark (0.2 eV and 25%, with differences under 50% off and 85% right in sign). RPBE met it. Trends between faces are barely tested. No measured case had a halogen, a precursor or a large ligand, or was on Mo or a silicide.", "In all 26 whole reactions that were checked against tabulated enthalpies (of metal halides, carbonyls and RuO₄), all four methods put the way from the gaseous precursor to the film too far uphill, by a mean 1.6 to 1.9 eV a molecule (47% to 57% of the mean size). Their spread doesn't show this error, and how it's shared among the steps is unknown.", "That check is of clean faces. Among spectators only two values were checked, water's binding among O on Ru and CO's barrier to burning among O on Rh (with 0.44 of a layer, against the measured 0.5), and the mean absolute error was 0.18 eV (20% of the mean size) in rev-vdW-DF2, 0.33 (37%) in r²SCAN+rVV10, 0.18 (21%) in optB88-vdW and 0.27 (30%) in RPBE. These are too few for a pass.", "A lower arrangement may exist. A fragment that is no step's reactant has seldom had such a start.", "Of 161 random states and tops on covered faces, a search twice as long from another seed found one lower by over 0.1 eV for 29 (18%), by 1.12 eV at most, and only a higher one for 25. It found one for 1 of the 2 that had none.", "In 14 random cases with no spin in the narrower cells, VASP's r²SCAN+rVV10 gave the saddles' heights over their two ends within 0.008 eV of this program's on average (1.0% of their mean size), and 0.04 eV at worst."], "outcome": "The top is a saddle that was converged on DFT's forces, with a negative curvature along its mode. DFT relaxations from its two sides gave the structures before and after it. Those could stop at 0.05 eV/Å, so either may be a shelf and no true minimum.", "top_above_the_reactants_eV": {"covered": {"rev-vdW-DF2": 0.49, "r²SCAN+rVV10": 0.51, "optB88-vdW": 0.48, "RPBE": 0.52, "range": "0.04 eV, 8% of their mean size (0.03 eV without RPBE)"}, "clean": {"rev-vdW-DF2": 0.59, "r²SCAN+rVV10": 0.61, "optB88-vdW": 0.6, "RPBE": 0.58}}, "top_above_the_free_molecule_eV": {"covered": {"rev-vdW-DF2": -0.6, "r²SCAN+rVV10": -0.93, "optB88-vdW": -0.61, "RPBE": 1.15, "range": "2.08 eV, 253% of their mean size (0.33 eV without RPBE)", "signs": "differ, but only by RPBE's"}, "clean": {"rev-vdW-DF2": -0.82, "r²SCAN+rVV10": -1.17, "optB88-vdW": -0.78, "RPBE": 0.84}}, "rise_of_the_top_from_the_clean_face_eV": {"rev-vdW-DF2": 0.22, "r²SCAN+rVV10": 0.24, "optB88-vdW": 0.17, "RPBE": 0.31, "range": "0.14 eV, 60% of their mean size (0.07 eV without RPBE)", "signs": "agree"}, "rates": {"about": "By transition-state theory, at kT/h over the highest in free energy of the top and the two sides, with no tunnelling, diffusion or count of equivalent paths. Where two fragments meet, a constant is per site, and is to be multiplied by both coverages. The adsorbate's atoms vibrate harmonically on a rigid slab, with imaginary modes and those under 50 cm⁻¹ raised to that, which understates the entropy of what is loosely bound. They leave out the layer's own vibrations and the entropy of its arrangements. The products apart have no energy here, so no rise to them is counted.", "°C": [200, 300, 400], "forward": {"rev-vdW-DF2_zero_point_change_to_the_top_eV": -0.11, "rev-vdW-DF2_prefactor_over_the_top_at_300_°C_per_s": "7.2e+12", "log10_rate_constant_per_s": {"rev-vdW-DF2": [8.8, 9.5, 10.1], "r²SCAN+rVV10": [8.5, 9.3, 9.9], "optB88-vdW": [8.8, 9.6, 10.1], "RPBE": [8.4, 9.2, 9.8], "range": [0.4, 0.4, 0.3], "range_without_RPBE": [0.3, 0.3, 0.2]}}, "from_the_gas": {"about": "Of an ideal gas that is trapped at every collision, and then either leaves or takes this step, on 15 sites a nm². It assumes a free way to where the path begins, which may be a ready hole in the layer, so the real chance may be orders of magnitude lower.", "collisions_per_site_and_s_at_10_Pa": [5400.0, 4900.0, 4500.0], "log10_chance_per_collision_if_the_way_in_is_free": {"rev-vdW-DF2": [0.0, 0.0, 0.0], "r²SCAN+rVV10": [0.0, 0.0, 0.0], "optB88-vdW": [0.0, 0.0, 0.0], "RPBE": [-15.6, -13.6, -12.1], "range": [15.6, 13.6, 12.1], "range_without_RPBE": [0.0, 0.0, 0.0]}}}, "in_rev-vdW-DF2": {"apart": {"Rh(C2H4)2(Cp)*": "C to 1 Rh (×5)", "H*": "H to 3 Rh"}, "along_the_path": {"before": {"eV_against_the_top_on_the_structures_mesh": -0.44, "parting_C22–H23_Å": 1.1, "bonded": "C to 1 Rh (×4)"}, "top": {"eV_against_the_top_on_the_structures_mesh": 0.0, "parting_C22–H23_Å": 1.54, "bonded": "C to 1 Rh (×2); C to 3 Rh; H to 1 Rh"}, "after": {"eV_against_the_top_on_the_structures_mesh": -0.66, "parting_C22–H23_Å": 2.7, "bonded": "C to 1 Rh (×2); C to 3 Rh; H to 3 Rh"}}, "at_the_top": {"bonds_to_the_slab_Å": {"C14–Rh(s)": [2.54], "C20–Rh(s)": [2.34], "C22–Rh(s)": [2.04, 2.4, 2.53], "H23–Rh(s)": [1.62]}, "own_bonds_Å": {"Rh1–C2": 2.12, "Rh1–C5": 2.14, "C2–C5": 1.41, "Rh1–C8": 2.14, "Rh1–C11": 2.14, "C8–C11": 1.41, "Rh1–C14": 2.19, "Rh1–C16": 2.25, "C14–C16": 1.44, "Rh1–C18": 2.27, "C16–C18": 1.42, "Rh1–C20": 2.36, "C18–C20": 1.45, "Rh1–C22": 2.38, "C14–C22": 1.48, "C20–C22": 1.46}, "bader_charge_e": -0.08, "bader_charges_e": {"Rh1": 0.5, "C2": -0.08, "C5": -0.1, "C8": -0.09, "C11": -0.1, "C14": -0.16, "C16": -0.07, "C18": -0.08, "C20": -0.14, "C22": -0.2}, "work_function_eV": {"the_layer_alone": 4.38, "with_it": 3.93}, "wavenumbers_cm-1": "711i 28 36 49 56 65 80 141 148 192 200 208 229 284 326 354 393 408 457 472 490 517 550 681 706 723 757 790 796 800 805 807 859 885 891 917 933 948 951 958 994 1034 1060 1093 1181 1186 1193 1201 1232 1282 1343 1383 1418 1429 1480 1491 1839 2988 3005 3010 3027 3068 3069 3073 3080 3095 3109 3125 3143", "to_the_nearest_spectators_Å": ["H21–H(l) 2.35", "H23–H(l) 2.37"], "structure_Å": "Rh1 0.00 0.00 3.94; C2 -1.70 -0.74 4.98; H3 -1.50 -0.89 6.04; H4 -2.56 -0.10 4.77; C5 -1.28 -1.71 4.04; H6 -1.81 -1.81 3.08; H7 -0.78 -2.62 4.38; C8 1.12 0.02 5.76; H9 1.77 0.89 5.78; H10 0.48 -0.08 6.64; C11 1.47 -1.12 5.01; H12 1.12 -2.11 5.31; H13 2.41 -1.13 4.43; C14 -1.06 1.03 2.32; H15 -2.12 0.80 2.19; C16 -0.51 2.05 3.16; H17 -1.09 2.79 3.72; C18 0.90 1.92 3.14; H19 1.61 2.54 3.68; C20 1.27 0.91 2.17; H21 2.24 0.42 2.14; C22 0.05 0.36 1.59; H23 -0.06 -1.18 1.59; Rh(s) -1.40 1.47 -0.16; Rh(s) 1.34 1.47 -0.10; Rh(s) -0.04 -0.90 -0.01; H(l) 4.58 0.35 2.40; H(l) 1.34 -2.86 2.51"}}, "notes": ["In RPBE the reactant lies above the free molecule at this structure, so barriers and rates from that state mean little there."], "doubts": ["The barrier to getting through the layer from the gas has no estimate here, and may be what limits this step."], "run_times": ["a search for a fragment's layers with the learned potential PET-MAD (160 atoms): 1,438 s on 16 vCPUs (AMD EPYC).", "anneals by molecular dynamics, and relaxations with a learned potential, and not DFT (120 atoms): 133 s on one shared H100.", "relaxations with a learned potential, and not DFT (120 atoms): 1 s on one shared H100.", "rev-vdW-DF2 relaxation of a slab in our DFT code, 4 runs (120 atoms): 124 to 197 s each on 16 vCPUs (AMD EPYC).", "rev-vdW-DF2 single point on a slab in our DFT code, with a search for lower electronic states, 4 runs (120 to 143 atoms): 122 to 3,857 s each on 16 vCPUs (AMD EPYC, Intel Xeon).", "a search for a fragment's poses with the learned potential PET-MAD (123 atoms): 1,338 s on 16 vCPUs (AMD EPYC).", "a search for a step's saddles with the learned potential PET-MAD, 2 runs (123 to 143 atoms): 2,639 to 2,918 s each on 16 vCPUs (AMD EPYC, Intel Xeon).", "a search for a fragment's poses among spectators with the learned potential PET-MAD (143 atoms): 449 s on 16 vCPUs (AMD EPYC).", "rev-vdW-DF2 search for a saddle and its ends in our DFT code, with the learned potential PET-MAD choosing the steps (143 atoms): 3,113 s on 16 vCPUs (AMD EPYC).", "r²SCAN+rVV10 single point on a slab in our DFT code, with a search for lower electronic states, 2 runs (120 to 143 atoms): 475 to 479 s each on 16 vCPUs (AMD EPYC).", "optB88-vdW single point on a slab in our DFT code, with a search for lower electronic states, 2 runs (120 to 143 atoms): 166 to 272 s each on 16 vCPUs (AMD EPYC, Intel Xeon).", "RPBE single point on a slab in our DFT code, with a search for lower electronic states, 2 runs (120 to 143 atoms): 100 to 113 s each on 16 vCPUs (AMD EPYC).", "rev-vdW-DF2 force constants of an adsorbate by finite differences in our DFT code, 4 runs (143 atoms): 1,751 to 3,497 s each on 16 vCPUs (AMD EPYC, Intel Xeon)."]}